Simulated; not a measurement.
{"material": "amorphous SiO₂/largely crystalline HfO₂ with an oxide layer of 75% Sr and 25% La", "family": "dipole layers between amorphous silica and largely crystalline hafnia", "design": {"dopant": "La", "codopant": "Sr", "share": 75}, "added_cations_1e14_per_cm2": {"La": 1.81, "Sr": 5.44}, "method": "Learned potentials made this structure. NEP89 quenched the two films, and PET-MAD relaxed them, and then, with every mass set to 25 u, melted the middle of the stack at 5000 K, held it at 3200 K for 4.5 ps, cooled it to 1400 K in 9 ps and then to 100 K, and relaxed it. r²SCAN at 500 eV (PAW, Γ point, dipole correction) then relaxed it for up to 12 steps, towards 0.12 eV/Å. Atoms tagged 0 stayed where the potentials put them, and those tagged 2 moved as one body. The undoped stacks' and crystalline oxides' values were calculated beforehand in the DFT code, with the same PAW files. A threshold shift is the vacuum step of a blank, which is the same stack with a layer of HfO₂, less this stack's.", "check_against_measurements": "This method missed its check: for six elements, differences between mean shifts were 0.32 V off, where 0.25 was allowed and predicting no change gives 0.44. That supports a large change's direction, and not its size. The other quantities are unchecked. Measured with Sr alone, in other stacks: the most negative of five caps of unknown dose (Kirsch et al., Applied Physics Letters, 2008), whose shifts were 0.25 to 0.6 V in size (Sivasubramani et al., VLSI Symposium 2007).", "limits": "There is no silicon channel, gate metal or fixed charge, and the layer was put at the interface by hand. The potentials have no explicit long-range electrostatics. PET-MAD's energies favour large dipoles more than r²SCAN's do, so it probably exaggerates differences between layers. The slab's free faces can set its gap. The melt's height is fixed by an assumed volume for each oxide, which the added thickness mostly repeats.", "note": "This is one small glass. Its step scatters from glass to glass by 0.6 to 1.2 V, depending on the layer, so only the mean of many is a prediction. A state's shares are as the DFT code divides it among the atoms, and another division would give other shares.", "zero_of_the_shifts": "The blank only adds HfO₂ to HfO₂, which should shift nothing, yet its vacuum step lies 0.26 ± 0.05 V from that of the stack with no layer, for an unknown cause. So the zero of these shifts is unsure by about that much, and those from the blank were mostly more negative than the measured ones.", "threshold_shift_of_all_cells_V": {"mean": -1.017, "standard_error": 0.077, "cells": 128, "mean_from_the_stack_with_no_layer": -0.752}, "r2SCAN": {"vacuum_step_hafnia_less_silica_eV": -1.201, "slab_gap_eV": 4.21, "highest_filled_state_shares": {"O": 0.95, "Si": 0.02, "Hf": 0.0, "La": 0.0, "Sr": 0.02}, "lowest_empty_state_shares": {"O": 0.4, "Si": 0.0, "Hf": 0.6, "La": 0.0, "Sr": 0.0}, "threshold_shift_V": -0.392, "largest_force_left_eV_per_angstrom": 0.113, "dopants": {"La": {"effective_coordination_number": 4.81, "oxygen_bond_angstrom": 2.381, "share_of_its_oxygens_on_Si": 0.18, "share_of_its_oxygens_on_Hf": 0.82}, "Sr": {"effective_coordination_number": 5.01, "oxygen_bond_angstrom": 2.547, "share_of_its_oxygens_on_Si": 0.7, "share_of_its_oxygens_on_Hf": 0.39}}, "Si_O_Si_bridges": 43, "oxygens_on_one_Si": 11, "O_O_bonds": 0}, "structure_from_the_learned_potentials": {"cell_angstrom": [10.5, 10.5, 29.0], "elements": "O O O Si O Si O Si O O O Si Si O Si O Si O O Si O O O Si Si O O O Si Si O Si O Si O Si O Si O Si O O Si O Si O O O O Si O O O O O O O O O O Si O Si O Si O O O O O Si O O O O O Hf O Hf Hf Hf Hf O O O O Hf O O Hf O O Hf O O Hf O O Hf O O O Hf O O O O Hf O Hf Hf O O O Hf O Hf O Hf O Hf O O Hf O O O O O O O O O O Hf Hf O Hf O Hf O O Hf O O La Sr La Sr Sr O Sr O Sr Sr O O O O O O", "tags": "00010110010111000001011011011100011010101001101101001010110000110101000111112111221121212222221222112111212122122211121211122221211211212212211211111111111111111", "positions_angstrom": [[5.747, 2.725, 7.578], [1.735, 3.892, 5.609], [0.318, 4.396, 7.756], [6.369, 2.88, 9.118], [6.294, 5.914, 7.438], [4.912, 3.957, 11.619], [2.979, 2.704, 14.781], [0.259, 4.372, 6.128], [9.318, 0.576, 5.347], [8.432, 6.214, 12.129], [5.131, 6.697, 5.342], [0.782, 8.026, 12.008], [0.617, 4.96, 9.247], [1.099, 1.943, 12.093], [8.843, 1.992, 6.008], [10.344, 5.91, 5.725], [7.461, 5.685, 8.54], [9.013, 8.357, 5.987], [1.593, 8.544, 7.711], [6.765, 8.087, 10.495], [6.5, 4.325, 5.387], [5.679, 8.775, 9.543], [9.508, 3.569, 11.526], [5.953, 2.95, 5.989], [1.651, 7.844, 9.211], [6.198, 7.437, 11.939], [3.918, 0.04, 8.574], [1.139, 3.622, 10.064], [9.753, 5.275, 11.841], [4.269, 8.941, 8.865], [9.634, 3.344, 5.518], [9.035, 6.769, 6.189], [1.346, 0.962, 8.38], [4.208, 1.875, 14.104], [4.802, 2.721, 12.73], [6.416, 5.857, 5.808], [0.611, 8.33, 10.354], [2.049, 9.017, 6.229], [6.917, 1.515, 9.882], [10.226, 0.905, 8.411], [7.227, 6.719, 9.768], [4.352, 7.884, 7.681], [3.193, 3.701, 6.337], [1.661, 6.229, 9.054], [6.892, 6.033, 12.533], [0.735, 9.336, 5.371], [3.066, 8.456, 9.83], [6.418, 4.593, 11.944], [9.304, 1.963, 7.577], [6.812, 0.416, 11.187], [8.743, 6.346, 7.762], [9.842, 10.011, 7.684], [0.583, 6.374, 12.206], [4.4, 3.028, 5.424], [7.639, 9.405, 10.903], [3.531, 5.275, 6.818], [5.14, 3.372, 10.091], [3.769, 4.999, 11.838], [7.236, 1.981, 5.673], [2.794, 10.474, 6.336], [9.833, 9.723, 6.084], [7.792, 6.409, 5.234], [0.157, 2.569, 10.938], [7.614, 0.904, 12.525], [3.943, 6.858, 6.444], [10.024, 1.365, 9.973], [7.516, 4.09, 8.857], [9.907, 5.537, 10.148], [2.828, 7.73, 5.631], [3.059, 2.506, 7.459], [2.815, 0.906, 7.689], [5.298, 10.482, 11.51], [0.188, 10.42, 18.605], [9.332, 10.057, 15.836], [2.15, 8.285, 20.118], [1.348, 5.346, 15.591], [0.478, 5.701, 23.336], [2.556, 10.196, 16.406], [9.169, 3.827, 18.207], [0.659, 1.624, 19.564], [2.228, 8.365, 22.231], [7.476, 5.702, 23.336], [3.516, 0.49, 13.58], [6.135, 8.586, 15.165], [7.478, 6.954, 21.752], [7.636, 7.795, 17.703], [9.227, 8.365, 22.234], [5.78, 3.003, 20.17], [7.475, 4.23, 21.948], [5.724, 3.114, 22.238], [0.476, 9.48, 21.948], [9.225, 4.554, 23.763], [7.478, 0.449, 23.342], [7.475, 1.703, 21.76], [9.894, 4.708, 13.519], [0.477, 0.448, 23.342], [5.731, 9.802, 23.763], [2.227, 4.552, 23.765], [2.078, 9.456, 18.105], [2.537, 0.591, 19.24], [7.479, 9.482, 21.945], [5.798, 8.242, 20.16], [7.337, 7.027, 19.592], [5.441, 5.855, 19.441], [5.722, 1.746, 23.714], [10.159, 8.845, 12.845], [2.225, 6.994, 23.703], [9.96, 5.615, 15.222], [5.726, 6.997, 23.706], [3.975, 5.701, 23.334], [5.941, 4.271, 18.33], [3.973, 4.228, 21.946], [9.225, 9.8, 23.766], [9.228, 1.744, 23.714], [3.993, 7.254, 19.598], [9.228, 7.837, 20.001], [9.255, 9.266, 17.64], [2.224, 1.742, 23.716], [6.892, 6.925, 15.911], [5.724, 4.556, 23.76], [3.997, 1.939, 19.643], [2.174, 2.959, 20.111], [5.437, 0.678, 19.072], [2.224, 3.111, 22.241], [0.476, 6.953, 21.75], [3.977, 6.954, 21.75], [2.229, 9.799, 23.761], [8.806, 7.255, 15.273], [9.229, 6.995, 23.708], [7.347, 2.736, 18.024], [8.917, 4.346, 16.264], [0.476, 1.701, 21.759], [0.413, 2.693, 17.888], [0.52, 8.022, 17.849], [9.225, 3.113, 22.24], [0.615, 6.901, 19.549], [3.974, 1.702, 21.758], [5.729, 8.365, 22.232], [0.009, 5.26, 18.63], [3.979, 0.449, 23.341], [3.981, 9.481, 21.947], [9.24, 2.554, 19.978], [7.243, 1.437, 19.577], [0.477, 4.228, 21.948], [2.49, 5.974, 19.075], [8.312, 9.373, 13.872], [1.338, 0.616, 14.642], [2.142, 4.32, 17.501], [2.029, 4.366, 13.279], [5.15, 10.301, 16.778], [5.883, 5.423, 16.738], [4.445, 8.762, 13.247], [5.529, 1.604, 14.998], [2.852, 0.394, 11.231], [7.299, 2.944, 13.841], [4.185, 3.226, 18.085], [3.875, 8.471, 18.057], [7.819, 5.137, 19.021], [2.207, 8.604, 12.488], [6.654, 5.936, 14.105], [8.027, 10.436, 18.636]]}, "structure_after_r2SCAN": {"cell_angstrom": [10.5, 10.5, 29.0], "elements": "O O O Si O Si O Si O O O Si Si O Si O Si O O Si O O O Si Si O O O Si Si O Si O Si O Si O Si O Si O O Si O Si O O O O Si O O O O O O O O O O Si O Si O Si O O O O O Si O O O O O Hf O Hf Hf Hf Hf O O O O Hf O O Hf O O Hf O O Hf O O Hf O O O Hf O O O O Hf O Hf Hf O O O Hf O Hf O Hf O Hf O O Hf O O O O O O O O O O Hf Hf O Hf O Hf O O Hf O O La Sr La Sr Sr O Sr O Sr Sr O O O O O O", "tags": "00010110010111000001011011011100011010101001101101001010110000110101000111112111221121212222221222112111212122122211121211122221211211212212211211111111111111111", "positions_angstrom": [[5.747, 2.725, 7.578], [1.735, 3.892, 5.609], [0.318, 4.396, 7.756], [6.348, 2.915, 9.096], [6.294, 5.914, 7.438], [4.844, 4.11, 11.472], [2.881, 2.904, 14.683], [0.259, 4.372, 6.128], [9.318, 0.576, 5.347], [8.406, 6.262, 12.049], [5.131, 6.697, 5.342], [0.725, 8.164, 11.912], [0.646, 4.991, 9.222], [0.987, 2.028, 12.087], [8.843, 1.992, 6.008], [10.344, 5.91, 5.725], [7.461, 5.685, 8.54], [9.013, 8.357, 5.987], [1.593, 8.544, 7.711], [6.78, 8.159, 10.43], [6.5, 4.325, 5.387], [5.739, 8.848, 9.438], [9.373, 3.634, 11.347], [5.953, 2.95, 5.989], [1.687, 7.845, 9.196], [6.173, 7.519, 11.852], [3.918, 0.04, 8.574], [1.124, 3.664, 10.08], [9.724, 5.333, 11.735], [4.283, 8.95, 8.855], [9.634, 3.344, 5.518], [9.035, 6.769, 6.189], [1.346, 0.962, 8.38], [4.098, 2.07, 13.996], [4.596, 2.914, 12.588], [6.416, 5.857, 5.808], [0.594, 8.381, 10.248], [2.049, 9.017, 6.229], [6.883, 1.544, 9.813], [10.226, 0.905, 8.411], [7.235, 6.768, 9.732], [4.352, 7.884, 7.681], [3.193, 3.701, 6.337], [1.714, 6.23, 9.037], [6.854, 6.101, 12.405], [0.735, 9.336, 5.371], [3.102, 8.438, 9.829], [6.373, 4.674, 11.793], [9.304, 1.963, 7.577], [6.751, 0.498, 11.125], [8.743, 6.346, 7.762], [9.842, 10.011, 7.684], [0.51, 6.53, 12.176], [4.4, 3.028, 5.424], [7.616, 9.495, 10.88], [3.531, 5.275, 6.818], [5.085, 3.428, 9.995], [3.766, 5.234, 11.613], [7.236, 1.981, 5.673], [2.794, 10.474, 6.336], [9.833, 9.723, 6.084], [7.792, 6.409, 5.234], [0.067, 2.626, 10.906], [7.51, 1.066, 12.445], [3.943, 6.858, 6.444], [10.01, 1.371, 9.96], [7.516, 4.09, 8.857], [9.936, 5.623, 10.081], [2.828, 7.73, 5.631], [3.059, 2.506, 7.459], [2.815, 0.906, 7.689], [5.243, 10.536, 11.414], [0.139, 10.637, 18.344], [9.269, 10.302, 15.634], [2.102, 8.527, 19.77], [1.318, 5.606, 15.302], [0.414, 5.977, 22.977], [2.512, 10.458, 16.147], [9.115, 4.066, 17.858], [0.598, 1.873, 19.229], [2.165, 8.642, 21.872], [7.413, 5.978, 22.977], [3.457, 0.668, 13.468], [6.089, 8.736, 14.889], [7.415, 7.23, 21.393], [7.542, 8.064, 17.404], [9.163, 8.641, 21.875], [5.714, 3.268, 19.822], [7.412, 4.506, 21.589], [5.661, 3.39, 21.879], [0.413, 9.756, 21.589], [9.162, 4.83, 23.404], [7.415, 0.725, 22.983], [7.411, 1.979, 21.401], [9.953, 4.702, 13.325], [0.414, 0.724, 22.983], [5.668, 10.078, 23.404], [2.164, 4.828, 23.407], [2.023, 9.69, 17.814], [2.473, 0.839, 18.931], [7.416, 9.759, 21.586], [5.727, 8.497, 19.8], [7.26, 7.263, 19.27], [5.4, 6.075, 19.177], [5.658, 2.022, 23.356], [10.099, 9.024, 12.671], [2.162, 7.27, 23.345], [9.946, 5.844, 14.899], [5.663, 7.273, 23.347], [3.912, 5.978, 22.975], [5.876, 4.514, 18.012], [3.91, 4.504, 21.587], [9.161, 10.076, 23.407], [9.165, 2.02, 23.356], [3.935, 7.469, 19.254], [9.171, 8.1, 19.627], [9.205, 9.485, 17.423], [2.161, 2.018, 23.358], [6.841, 7.112, 15.672], [5.661, 4.832, 23.401], [3.932, 2.186, 19.297], [2.108, 3.224, 19.743], [5.384, 0.932, 18.752], [2.161, 3.387, 21.882], [0.413, 7.229, 21.392], [3.914, 7.23, 21.392], [2.166, 10.076, 23.402], [8.746, 7.446, 15.006], [9.166, 7.271, 23.349], [7.285, 2.982, 17.662], [8.859, 4.579, 15.909], [0.413, 1.978, 21.4], [0.333, 2.9, 17.532], [0.48, 8.255, 17.516], [9.161, 3.39, 21.881], [0.574, 7.123, 19.194], [3.91, 1.979, 21.4], [5.666, 8.642, 21.873], [-0.054, 5.503, 18.25], [3.916, 0.725, 22.982], [3.918, 9.758, 21.589], [9.179, 2.84, 19.638], [7.184, 1.712, 19.24], [0.413, 4.504, 21.59], [2.427, 6.201, 18.743], [8.255, 9.574, 13.684], [1.197, 0.796, 14.43], [2.095, 4.5, 17.173], [2.048, 4.503, 13.073], [5.096, 10.467, 16.517], [5.685, 5.715, 16.474], [4.351, 8.878, 13.113], [5.445, 1.863, 14.859], [2.816, 0.562, 11.152], [7.246, 3.141, 13.82], [4.137, 3.458, 17.743], [3.808, 8.665, 17.702], [7.758, 5.399, 18.624], [2.13, 8.783, 12.38], [6.613, 5.95, 13.968], [7.986, 10.688, 18.382]]}, "run_times": ["melt and quench of 2 cells with the learned potential PET-MAD, 64 runs (161 atoms): 2,054 to 5,359 s each on 4 vCPUs (AMD EPYC, Intel Xeon).", "r²SCAN relaxation, 128 runs (161 atoms): 134 to 1,491 s each on 16 vCPUs (AMD EPYC, Intel Xeon).", "HSE06 single point, 4 runs (161 atoms): 350 to 534 s each on 16 vCPUs (AMD EPYC)."]}